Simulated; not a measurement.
{"formula": "Zr5Pd9P7", "space_group": "Amm2", "property": "Bader charges", "method": {"name": "r²SCAN, with Bader's analysis of the density", "program": "our DFT code", "known_error": "In our tests on over 100 crystals, our DFT code's and VASP's mean charges of an element differed by 0.01 e in the median, and by about 0.3 e at most, in perchlorates, where our DFT code's match a calculation with all the electrons."}, "notes": ["Sites are numbered by element in the order of the structure's list, and are given only where an element's atoms differ by 0.05 e or more.", "A Bader charge is not an oxidation state: in a salt it's usually smaller, and in an alloy it also counts how the atoms share the space.", "Our own script averages the atoms' charges, and gives any maximum of the density on a bond between two like atoms of a non-metal or metalloid to those atoms.", "Electrons between the atoms, as in an electride, count as an atom's unless the density has a maximum there."], "structure": {"cell": {"a": 3.829, "b": 26.478, "c": 6.519}, "sites": [["Zr", "2a", 0, 0, 0], ["Zr", "4d", 0, 0.0888, 0.384], ["Zr", "4e", 0.5, 0.2287, 0.7895], ["Pd", "2b", 0.5, 0, 0.3557], ["Pd", "4d", 0, 0.1393, 0.8316], ["Pd", "4d", 0, 0.1968, 0.459], ["Pd", "4e", 0.5, 0.0586, 0.7331], ["Pd", "4e", 0.5, 0.1581, 0.1754], ["P", "2a", 0, 0, 0.6012], ["P", "4d", 0, 0.214, 0.0758], ["P", "4e", 0.5, 0.0682, 0.0986], ["P", "4e", 0.5, 0.144, 0.5872]], "relaxed_in": "r²SCAN", "starting_structure": "a measured one from the Crystallography Open Database"}, "values": {"mean_charges_e": {"Zr": 1.74, "Pd": -0.29, "P": -0.87}, "charges_of_unlike_sites_e": {"Pd1": -0.48, "Pd2": -0.11, "Pd3": -0.4, "Pd4": -0.28, "Pd5": -0.28, "P1": -0.8, "P2": -0.94, "P3": -0.99, "P4": -0.72}, "mean_basin_volumes_Å3": {"Zr": 13.2, "Pd": 16.5, "P": 16.7}}, "ground_state": {"method": "r²SCAN", "program": "our DFT code", "energy_above_hull_meV_per_atom": 0, "magnetic_order": "none"}, "run_times": {"this_property": ["Our DFT code, r²SCAN single point with Bader charges (21 atoms, 256 k-points): 34 s on 16 vCPUs (AMD EPYC)."]}}